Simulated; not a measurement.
{"formula": "Nb2FeB2", "space_group": "Cmmm", "property": "magnetic ground state among collinear orders", "method": {"name": "r²SCAN", "program": "dft", "known_error": "On metals of V to Ni other than oxides and halides in our tests, it told rightly whether a magnet has a net moment or is an antiferromagnet in 82 of 96, made strong magnets' net moments 14% too large on average, and gave moments to 13 of 22 that have no magnetic order. Its competing phases and elements may have used any of our builds. Put on one zero, their energies agreed within 0.13 meV per atom in nine of ten, but about one magnetic run in fifty ended in another state."}, "notes": ["The moments are spins alone, and a site's is that within a sphere whose radius is about 0.4 of its atom's shortest bond.", "Moments that are too large can reverse the polarisation's sign, as they do in iron.", "r²SCAN puts the magnetic metals Cr, Fe and Co too low in energy beside many of their compounds, so one that has been made can seem unstable, most of all where that element is among its competing phases.", "In our tests r²SCAN made most magnetic metals' net moments too large, a few by over half. A weak moment can be several times too large, and even a large one may not be real."], "caution": "Some of these results are doubtful; see the notes after them.", "values": {"magnetic_order": "ferromagnetic", "kind_of_order_is_decided_in_this_method": true, "net_moment_μB_per_formula_unit": 2.12, "magnetisation_T": 0.43, "site_moments_μB": {"Nb": -0.08, "Fe": 2.44}, "spin_polarisation_at_fermi_level_percent": -6, "list_of_orders": [{"order": "parallel spins", "energy_meV_per_magnetic_atom": 0}, {"order": "spins opposed in all of the Fe–Fe pairs at 3.09 Å, none at 3.26 Å and half at 5.92 Å", "energy_meV_per_magnetic_atom": 7.6}, {"order": "spins opposed in half of the Fe–Fe pairs at 3.09 Å, none at 3.26 Å and 3/4 at 5.92 Å", "energy_meV_per_magnetic_atom": 16.3}, {"order": "spins opposed in half of the Fe–Fe pairs at 3.09 Å, none at 3.26 Å and 1/4 at 5.92 Å", "energy_meV_per_magnetic_atom": 29}]}, "structure": {"cell": {"a": 3.093, "b": 11.428, "c": 3.262}, "sites": [["Nb", "4i", 0, 0.1356, 0], ["Fe", "2c", 0.5, 0, 0.5], ["B", "4j", 0, 0.2915, 0.5]], "relaxed_in": "r²SCAN", "starting_structure": "a calculated one from the Open Quantum Materials Database"}, "ground_state": {"method": "r²SCAN", "program": "dft", "energy_above_hull_meV_per_atom": 54}, "notes_on_the_results": {"notes": ["By their coarse meshes of k-points, the list's energies can be several meV off.", "The polarisation is averaged over about 0.1 eV, and is negative since it favours the minority spin.", "Another structure of this formula, one from the Materials Project in space group P4/mbm, lies 36 meV per atom below the crystal.", "This is the lowest state found from ten collinear starts. The list's distances and energies, per Fe, are from rougher runs with fewer k-points, on the structure relaxed from parallel spins. With the two compared states relaxed and with the full k-points, the best other state lies 10.4 meV per Fe higher. The list leaves out further states, from +48 up."]}}